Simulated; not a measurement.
{"step": "H in the O vacancy + H on a nearby anion → the vacancy + H₂, in a cell of charge +2", "site": "a vacancy of O", "place": "5.2 Å into the amorphous Al₂O₃ from interface 1, bixbyite In₂O₃(001) under amorphous Al₂O₃", "stack": "amorphous Al₂O₃ on bixbyite In₂O₃(001)", "series": ["the reactions of one O vacancy (at O181, a vacancy of O) in a stack of amorphous Al₂O₃ on bixbyite In₂O₃(001), by the reagent", "the step H in the O vacancy + H on a nearby anion → the vacancy + H₂, in a cell of charge +2, at the O vacancy of amorphous Al₂O₃ in a stack of amorphous Al₂O₃ on bixbyite In₂O₃(001), by its depth at interface 1, bixbyite In₂O₃(001) under amorphous Al₂O₃"], "model": "The clean cell has 230 atoms and is 10.2 × 10.2 Å in the plane. It repeats 15 Å of bixbyite In₂O₃ and 12 Å of amorphous Al₂O₃, with no vacuum. The periodic stack has 15 Å of bixbyite In₂O₃(001), at its own lattice, and 12 Å of amorphous Al₂O₃, with two abrupt interfaces and no hydrogen. The glass was melted and quenched between the crystal's faces, with springs to keep the crystal whole, on the learned potential NEP89, and then annealed on the learned potential PET-MAD, while a restraint kept the layers from polarising along the normal. This one was chosen from 8 that r²SCAN relaxed, by their energies, gaps, built-in fields and odd coordinations. r²SCAN aged it by keeping whichever of 140 local disturbances lowered it, and relaxed its atoms and its period. It is one model of many possible local structures. The disorder of so small a cell leaves a built-in field of about 0.5 V/nm in the film, in HSE06, which shifts its levels with depth.", "method": "Plane-wave PAW DFT in our DFT code, with waves that fade out about a cutoff of 510 eV and end at 561, the one k-point (¼, ¼, ¼) and 0.01 eV of Gaussian smearing. A model of springs sketched routes for this step, with its possible partners and the sides from which they meet. A learned potential followed those, and proposed 4 routes. The meta-GGA r²SCAN took a single point at each one's top, and relaxed the ends of the lowest 2, with all atoms free in a fixed lattice. It ran a climbing-image nudged elastic band of five inner images on 1 of them. The screened hybrid HSE06 then relaxed that route's ends and band again. The values in the double range-separated hybrid HISS are single points on HSE06's structures. A charge's periodic images are removed by this study's own solution of Komsa and Pasquarello's model for layered dielectrics. A band edge is the bulk's in the same functional, lined up by the potential in its layer. Every functional's start, top and end were solved with a search for lower electronic states. This is one step at one site of one model, and another mechanism can be lower. The energies have no vibrations, tunnelling or temperature.", "known_errors": "Against 10 measured activation energies of H₂'s reaction with dangling bonds and of the H's loss, with zero-point terms, HSE06 was 0.35 eV off on average (16% of their size). That missed our marks, but beat predicting no change between like cases. The others' mean misses were: HISS 0.36 eV (17%), r²SCAN 0.39 eV (18%). At the Si and Ge of a channel, its barriers counted from H₂ in the gas were on average 0.33 eV too low (21%), and its energies to free an H atom 0.48 eV too high (18%). Some of the measured barriers count from H₂ dissolved in the oxide, which could move that first error by 0.1 eV (6%) either way. Those are all in Si, SiGe, SiC or SiO₂, and no other material's, passivant's or step's energy was checked. In 162 cases drawn at random, a wider search from another seed found a top over 0.1 eV lower in r²SCAN for 11, by up to 1.05 eV (65% of its barrier). In 124 cases, VASP's r²SCAN barrier on the same structures differed by 0.01 eV on average (0.9%).", "conventions": "The reaction energy is the end's less the start's. Each is this route's own local minimum, with the reactants or the products side by side, and their lowest form can lie well under it. Atoms keep their numbers in the clean stack, but for added ones and the site's own H, which follow those, and z runs across the layers. Each near atom is given in one periodic image, so a bond may cross the cell's edge. An IAO charge is an atom's charge in our DFT code's intrinsic atomic orbitals. This thin cell's gap is wider than the bulk's, so it can hold a carrier on atoms that it would leave in a thick layer.", "bonds_in_HSE06": {"broken": ["O117–Al160", "Al136–H231", "Al163–H231", "Al164–O199", "O183–H232"], "formed": ["O117–Al121", "Al136–H232", "Al140–O216", "Al159–O170", "Al160–O183", "Al164–O224", "H231–H232"]}, "barrier_eV": {"HSE06": 0.68, "HISS": 0.74, "r²SCAN": 0.61}, "reaction_energy_eV": {"HSE06": 0.37, "HISS": 0.34}, "agreement_of_the_functionals": {"spread_of_the_barrier": "0.13 eV, or 19% of HSE06's barrier", "all_give_the_reaction_energy_one_sign": true}, "paths": {"HSE06": {"distance_along_it_angstrom": [0.0, 0.79, 1.35, 2.15, 3.02, 3.78, 4.6], "uncorrected_energy_eV": [0.0, 0.05, 0.16, 0.73, 0.5, 0.59, 0.35], "lengths_angstrom": {"O117–Al121": [2.31, 2.25, 2.25, 2.26, 2.27, 2.07, 1.94], "O117–Al160": [1.86, 1.85, 1.85, 1.86, 1.87, 2.03, 2.95], "Al136–H231": [1.59, 1.63, 1.65, 1.78, 1.88, 1.9, 1.91], "Al136–H232": [2.75, 2.77, 2.59, 2.31, 1.91, 1.85, 1.85], "Al140–O216": [2.57, 2.24, 2.14, 2.14, 2.14, 2.13, 2.14], "Al158–H231": [2.39, 2.54, 2.6, 2.58, 2.54, 2.56, 2.55], "Al159–O170": [2.49, 2.15, 2.06, 2.06, 2.05, 1.99, 2.01], "Al160–O183": [3.24, 3.25, 3.38, 3.41, 3.15, 2.51, 1.9], "Al163–H231": [1.9, 1.88, 1.93, 2.09, 2.2, 2.29, 2.31], "Al164–O199": [1.94, 2.35, 2.56, 2.59, 2.68, 2.66, 2.58], "Al164–O224": [2.79, 2.13, 1.99, 1.98, 1.96, 1.95, 1.98], "O183–H232": [0.99, 0.99, 0.99, 1.38, 2.23, 2.62, 2.71], "H231–H232": [2.21, 2.23, 1.78, 0.9, 0.76, 0.76, 0.76]}}, "r²SCAN": {"distance_along_it_angstrom": [0.0, 0.79, 1.23, 2.13, 3.01, 3.85, 4.59], "uncorrected_energy_eV": [0.0, 0.04, 0.11, 0.65, 0.43, 0.51, 0.25], "lengths_angstrom": {"O117–Al121": [2.36, 2.29, 2.29, 2.3, 2.31, 2.08, 1.96], "O117–Al160": [1.87, 1.86, 1.86, 1.86, 1.88, 2.13, 2.94], "Al136–H231": [1.59, 1.63, 1.64, 1.78, 1.88, 1.91, 1.9], "Al136–H232": [2.76, 2.77, 2.63, 2.31, 1.91, 1.85, 1.84], "Al140–O216": [2.57, 2.23, 2.14, 2.13, 2.13, 2.12, 2.14], "Al158–H231": [2.45, 2.57, 2.62, 2.58, 2.55, 2.58, 2.57], "Al159–O170": [2.46, 2.11, 2.05, 2.05, 2.04, 1.99, 2.0], "Al160–O183": [3.22, 3.23, 3.33, 3.39, 3.12, 2.36, 1.9], "Al163–H231": [1.86, 1.85, 1.9, 2.08, 2.18, 2.29, 2.31], "Al164–O199": [1.95, 2.36, 2.55, 2.59, 2.69, 2.67, 2.59], "Al164–O224": [2.8, 2.14, 2.0, 1.99, 1.96, 1.95, 1.98], "O183–H232": [0.99, 0.99, 0.99, 1.37, 2.24, 2.69, 2.73], "H231–H232": [2.24, 2.23, 1.9, 0.91, 0.76, 0.75, 0.75]}}}, "hydrogen's_vibrations_in_r²SCAN": {"moving_atoms_with_all_others_held": ["H231", "H232"], "harmonic_modes_per_cm": {"start": [708, 790, 970, 1258, 2082, 3166], "top": [258, 685, 1032, 1411, 1597, 2154], "end": [319, 503, 576, 1114, 1327, 4167]}, "note": "The top's unstable mode needs atoms that are held here, so it isn't among these, and the top's zero-point term keeps a mode too many.", "zero_point_energy_to_add_eV": {"barrier": {"H": -0.114, "D": -0.081}, "reverse_barrier": {"H": -0.054, "D": -0.038}, "reaction_energy": {"H": -0.06, "D": -0.042}}}, "rates": {"about": "Estimates as (kT/h) exp(−barrier/kT), with any zero-point term above, and with no entropy or tunnelling. They are for atoms that already lie as at that end, so the supply of a reactant isn't in them. A barrier under 0.15 eV has none, nor has a path with no top between its ends, or an end that is held or that lies over a dip. The isotope ratio is from the harmonic partition functions of the modes above. An error of 0.1 eV is a factor of 18 at 125 °C, and of 6 at 400 °C.", "forward at 125 °C": {"log10_per_second": {"HSE06": 5.8, "HISS": 5.0, "r²SCAN": 6.6}, "spread_in_decades": 1.6, "rate_over_that_with_D_for_every_moving_H": 2.3}, "forward at 400 °C": {"log10_per_second": {"HSE06": 8.9, "r²SCAN": 9.4}, "spread_in_decades": 0.9, "rate_over_that_with_D_for_every_moving_H": 1.5}, "reverse at 125 °C": {"spread_in_decades": 1.2, "rate_over_that_with_D_for_every_moving_H": 1.8}, "reverse at 400 °C": {"spread_in_decades": 0.6, "rate_over_that_with_D_for_every_moving_H": 1.5}}, "electrons_in_HSE06": {"gap of bixbyite In₂O₃, eV": 2.6, "start": {"iao_charges": {"H231": -0.29, "H232": 0.39, "Al136": 1.23, "Al158": 1.37, "Al163": 1.31, "O183": -0.77}}, "top": {"iao_charges": {"H231": -0.19, "H232": 0.25, "Al136": 1.31, "Al158": 1.37, "Al163": 1.34, "O183": -0.87}}, "end": {"iao_charges": {"H231": 0.08, "H232": 0.06, "Al136": 1.32, "Al158": 1.36, "Al163": 1.35, "O183": -0.88}}}, "ends_in_HSE06": {"start": [{"atom": "H231", "bonds_angstrom": {"Al136": 1.591, "Al163": 1.898}, "bond_angles_degrees": [152.5]}, {"atom": "H232", "bonds_angstrom": {"O183": 0.985}}, {"atom": "Al136", "bonds_angstrom": {"H231": 1.591, "O120": 1.792, "O184": 1.83, "O197": 1.852, "O199": 2.151}}, {"atom": "Al158", "bonds_angstrom": {"O196": 1.735, "O229": 1.821, "O178": 1.823, "O183": 1.866}, "bond_angles_degrees": [98.1, 100.7, 103.0, 106.3, 121.2, 129.4]}, {"atom": "Al163", "bonds_angstrom": {"O182": 1.764, "O200": 1.786, "O229": 1.791, "O215": 1.871, "H231": 1.898}}, {"atom": "O183", "bonds_angstrom": {"H232": 0.985, "Al153": 1.854, "Al158": 1.866}, "bond_angles_degrees": [100.2, 101.6, 146.0]}], "end": [{"atom": "H231", "bonds_angstrom": {"H232": 0.756}}, {"atom": "H232", "bonds_angstrom": {"H231": 0.756, "Al136": 1.853}, "bond_angles_degrees": [82.8]}, {"atom": "Al136", "bonds_angstrom": {"O120": 1.737, "O199": 1.782, "O184": 1.827, "H232": 1.853, "O197": 1.877}}, {"atom": "Al158", "bonds_angstrom": {"O196": 1.735, "O183": 1.81, "O178": 1.812, "O229": 1.846}, "bond_angles_degrees": [101.7, 105.2, 107.7, 109.1, 116.1, 117.3]}, {"atom": "Al163", "bonds_angstrom": {"O182": 1.7, "O229": 1.766, "O200": 1.771, "O215": 1.827}, "bond_angles_degrees": [92.7, 100.2, 111.5, 114.8, 116.5, 118.2]}, {"atom": "O183", "bonds_angstrom": {"Al158": 1.81, "Al153": 1.827, "Al160": 1.896}, "bond_angles_degrees": [110.6, 113.6, 135.4]}]}, "near_atoms_in_HSE06_angstrom": {"start": {"H232": [-0.04, 0.56, -1.0], "H231": [0.41, -0.57, 0.83], "O183": [-0.27, 1.4, -0.52], "Al158": [1.29, 1.63, 0.49], "O120": [0.79, -0.95, -1.6], "Al136": [1.07, -1.74, -0.02], "Al163": [-0.84, 0.09, 2.11], "O215": [-2.16, -0.19, 0.81], "O229": [0.61, 1.14, 2.1], "Al153": [-2.12, 1.33, -0.5], "O178": [2.56, 0.82, -0.53], "O184": [-0.22, -2.92, 0.53], "Al147": [2.09, 0.09, -2.37], "O176": [-2.76, 0.03, -1.55], "O200": [-0.83, -1.55, 2.83], "O197": [2.8, -1.77, 0.64], "Al125": [-1.6, -2.66, 1.63], "Al143": [0.16, -1.88, -3.03], "O170": [-3.08, 2.1, 0.75], "O119": [1.82, 1.87, -2.71], "O182": [-2.04, 0.94, 3.08], "O196": [1.89, 3.21, 0.86], "Al157": [1.86, 0.89, 3.38], "Al141": [-3.42, 0.7, 1.94], "O116": [-2.5, 2.76, -1.58], "O199": [1.71, -3.59, -0.92], "O222": [3.39, 0.49, 2.4], "O209": [1.65, -0.94, 3.79], "O219": [-0.56, 2.14, -3.85], "Al164": [-0.11, -4.24, -0.72], "Al160": [0.53, 3.23, -3.07], "Al159": [-2.38, 4.15, -0.48], "Al129": [3.02, -3.46], "Al145": [0.16, -1.84, 4.3], "O171": [0.42, 4.53, -1.81], "Al121": [3.33, 2.82, -2.73], "O224": [-2.74, -4.65, -1.54], "Al140": [-1.93, -4.25, -3.07], "O117": [1.89, 4.2, -3.9], "O216": [-3.7, 4.16, -3.71]}, "top, those over 0.1 Å from the start": {"H232": [0.0, 0.0, 0.0], "H231": [0.23, -0.68, 0.55], "O183": [-0.26, 1.3, -0.38], "O120": [0.86, -1.06, -1.69], "Al136": [1.13, -1.99, -0.24], "O229": [0.67, 0.99, 2.05], "Al153": [-2.02, 1.28, -0.53], "O184": [-2.99, 0.4], "O170": [-2.97, 2.2, 0.72], "O199": [1.87, -3.53, -0.96], "Al164": [-0.58, -4.34, -0.84], "Al159": [-2.43, 3.91, -0.3], "O224": [-2.45, -4.71, -1.36], "Al140": [-2.04, -4.4, -3.14], "O216": [-3.54, 4.3, -3.57]}, "end, those over 0.1 Å from the start": {"H232": [0.27, -0.69], "H231": [0.76, -0.75, 0.89], "O183": [-0.2, 1.77, -0.72], "Al158": [1.24, 1.7, 0.37], "O120": [0.83, -1.09, -1.65], "Al136": [1.2, -2.16, -0.33], "Al163": [-0.91, 0.14, 2.22], "O215": [-2.04, -0.07, 0.79], "O229": [0.62, 0.98, 1.96], "Al153": [-1.97, 1.34, -0.56], "O184": [-0.24, -3.02, 0.39], "O200": [-0.75, -1.54, 2.75], "O197": [2.82, -1.85, 0.58], "O170": [-2.93, 2.24, 0.72], "O199": [1.88, -3.66, -1.01], "O219": [-0.66, 2.01, -3.68], "Al164": [-0.59, -4.39, -0.85], "Al160": [0.23, 2.67, -2.33], "Al159": [-2.48, 3.92], "Al129": [3.17, -3.53, 0.24], "O171": [0.29, 4.43, -1.83], "Al121": [3.21, 2.92, -2.84], "O224": [-2.48, -4.7, -1.35], "Al140": [-2.09, -4.37, -3.15], "O117": [2.21, 4.22, -3.86], "O216": [-3.61, 4.34, -3.56]}}, "run_times": ["r²SCAN relaxation in our DFT code (230 atoms): 73 s on 16 vCPUs (AMD EPYC).", "r²SCAN single point with a search for lower states in our DFT code, 4 runs (230 to 231 atoms): 100 to 126 s each on 16 vCPUs (AMD EPYC).", "sketches of the reaction's routes from a model of springs: 5 s on 2 vCPUs (AMD EPYC).", "searches for saddles and their ends with a learned potential, and not DFT (231 atoms): 74 s on one shared H100.", "r²SCAN single point in our DFT code, 4 runs (231 atoms): 32 to 99 s each on 16 vCPUs (AMD EPYC, Intel Xeon).", "r²SCAN relaxation of a reaction's end in our DFT code, 4 runs (231 atoms): 79 to 233 s each on 16 vCPUs (AMD EPYC, Intel Xeon).", "r²SCAN elastic band in our DFT code (231 atoms): 603 s on 16 vCPUs (AMD EPYC).", "HSE06 relaxation in our DFT code (230 atoms): 186 s on 16 vCPUs (AMD EPYC).", "HSE06 single point with a search for lower states in our DFT code (230 atoms): 371 s on 32 vCPUs (AMD EPYC).", "HSE06 relaxation of a reaction's end in our DFT code, 2 runs (231 atoms): 13 to 18 s each on one H200.", "HSE06 elastic band in our DFT code (231 atoms): 78 s on one H200.", "HSE06 single point with a search for lower states in our DFT code, 3 runs (231 atoms): 27 to 30 s each on one H200.", "HISS single point with a search for lower states in our DFT code, 3 runs (231 atoms): 42 to 54 s each on one H200.", "HISS single point with a search for lower states in our DFT code (230 atoms): 462 s on 32 vCPUs (AMD EPYC).", "r²SCAN displacements of hydrogen in our DFT code, 3 runs (231 atoms): 194 to 250 s each on 16 vCPUs (AMD EPYC)."]}